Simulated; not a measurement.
{"formula": "SrMgZnIn2", "space_group": "I4mm", "property": "orbital make-up of the electronic states", "method": {"name": "r²SCAN, with Löwdin's projections of the states", "program": "our DFT code", "known_error": "In our tests on 61 crystals, our DFT code and VASP agreed within 0.05 eV on a centre and 1 point on a share nine times in ten, but another choice of orbitals often changes a share by 10 to 60% of itself, and typically moves a centre by 0.1 eV, or by 0.3 for an early metal's d and 0.7 for a metal's p."}, "notes": ["Our DFT code projects the states on free atoms' orbitals, made orthogonal by Löwdin's method, and our own script averages over energy, so counts and shares are approximate.", "A shell's centre is the mean energy of the middle 80% of its filled states, over all its element's atoms, and its marks are the means around their 10% and 90% points. Its count includes its share of the bonds, so a formally empty shell has one too.", "In our tests against measurement (in arXiv:1505.05245 and arXiv:2007.11150), r²SCAN put the d states of Zn and Cd 1.6 to 3.2 eV too high.", "Energies are from the Fermi level, and states are counted down to −17 eV. A shell may have gaps between its marks, so its centre is a mean and needn't be a level. Weight in a distant band can pull a mark far out, and the centre too.", "Densities of states are of both spins, and are converged to about 5%, except beside narrow peaks and in dips. Those at the Fermi level are averaged over about 0.1 eV, so beside a steep edge they take in its tail.", "The rest of the states lies in shells that aren't named, such as most elements' outer s, or in no orbital, as between the atoms. Most metals' empty p shells aren't projected on, so their neighbours' counts and shares take in part of that weight.", "The empty d shell of Sr is projected on for the shares, and not for the counts.", "The d shell of Sr is wide enough to take in part of the neighbours' states, so its weight at the Fermi level can be too high.", "These states are calculated without spin–orbit coupling, which would split In 5p."], "structure": {"cell": {"a": 4.581, "c": 12.257}, "sites": [["Sr", "2a", 0, 0, 0], ["Mg", "2a", 0, 0, 0.3848], ["Zn", "2a", 0, 0, 0.601], ["In", "4b", 0, 0.5, 0.2346]], "relaxed_in": "r²SCAN", "starting_structure": "a calculated one from the Open Quantum Materials Database"}, "values": {"filled_shells": {"Zn 3d": {"electrons_per_atom": 10.0, "centre_eV": -7.4, "lower_mark_eV": -7.5, "upper_mark_eV": -7.3}, "In 5s": {"electrons_per_atom": 1.4, "centre_eV": -5.29, "lower_mark_eV": -8.2, "upper_mark_eV": -1.8}, "In 5p": {"electrons_per_atom": 2.8, "centre_eV": -2.37, "lower_mark_eV": -6.4, "upper_mark_eV": -0.4}}, "states_at_the_fermi_level_per_eV_per_atom": 0.41, "mean_states_per_eV_per_atom_in_ranges_from_the_fermi_level": {"−1.5 to 0 eV": 0.5, "−0.3 to 0 eV": 0.44, "0 to 0.3 eV": 0.39, "0 to 1.5 eV": 0.28}, "shares_at_the_fermi_level_percent": {"In 5p": 46, "Sr 4d": 27, "In 5s": 7, "the rest": 20}, "states_at_the_fermi_level_per_eV_per_atom_of_its_element": {"Sr 4d": 0.56, "Zn 3d": 0.008, "In 5s": 0.067, "In 5p": 0.47}}, "ground_state": {"method": "r²SCAN", "program": "our DFT code", "energy_above_hull_meV_per_atom": 102, "magnetic_order": "none"}, "notes_on_the_results": {"notes": ["Within 1.5 eV of the Fermi level the density of states, per eV and atom and averaged over about 0.1 eV, is highest (0.61) at −1.10 eV. It stays above half of that from −2.43 to +0.38 eV, which reaches beyond those 1.5 eV. Within 1.5 eV of the Fermi level it is lowest (0.16) at +1.35 eV."]}, "run_times": {"this_property": ["Our DFT code, r²SCAN single point with density of states, 2 runs (5 atoms, 8×8×8 k-mesh, 15×15×15 k-mesh for the density of states): 77 to 95 s each on 4 vCPUs (Intel Xeon).", "Of these, the runs added for the analysis of the shells (methods run: r²SCAN) used 5.1 vCPU-minutes.", "Of these, the runs added for the analysis of the Fermi level (methods run: r²SCAN) used 6.3 vCPU-minutes.", "A calculation may also rest on runs that weren't added for it."]}}